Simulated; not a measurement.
{"formula": "SrLa7Cu4Sn4O24", "space_group": "Pm", "property": "magnetic ground state among collinear orders", "method": {"name": "r²SCAN", "program": "dft", "known_error": "On oxides and halides that come out as metals without a U in our tests, it told rightly whether a magnet has a net moment or is an antiferromagnet in 25 of 44, and gave moments to 32 of 38 that have no magnetic order. Its competing phases and elements may have used any of our builds. Put on one zero, their energies agreed within 0.13 meV per atom in nine of ten, but about one magnetic run in fifty ended in another state."}, "notes": ["The moments are spins alone, and a site's is that within a sphere whose radius is about 0.4 of its atom's shortest bond.", "A label such as Cu1 counts that element's sites, in the structure's order.", "The values with spin–orbit coupling rest on a further run, with no atom moved and the spins started along c. All the others leave it out.", "Without a U, r²SCAN can turn an insulating oxide or halide with moments into a metal.", "r²SCAN can give a metal moments that are too large, or that the real one lacks, and can choose the wrong order."], "caution": "Some of these results are doubtful; see the notes after them.", "structure": {"cell": {"a": 7.818, "b": 7.821, "c": 8.425, "beta": 91.08}, "sites": [["Sr", "1a", -0.0016, 0, 0.0006], ["La", "1a", 0.0039, 0, 0.4399], ["La", "1a", 0.49, 0, 0.4325], ["La", "1a", 0.5081, 0, 0.9926], ["La", "1b", 0.4468, 0.5, 0.02], ["La", "1b", 0.4472, 0.5, 0.4686], ["La", "1b", 0.9392, 0.5, 0.475], ["La", "1b", 0.9562, 0.5, 0.0337], ["Cu", "2c", 0.2242, 0.2493, 0.2311], ["Cu", "2c", 0.7245, 0.2497, 0.2322], ["Sn", "2c", 0.2224, 0.2489, 0.7341], ["Sn", "2c", 0.7246, 0.2497, 0.7344], ["O", "1a", 0.2069, 0, 0.2227], ["O", "1a", 0.258, 0, 0.8107], ["O", "1a", 0.6477, 0, 0.7], ["O", "1a", 0.7477, 0, 0.2631], ["O", "1b", 0.1934, 0.5, 0.6523], ["O", "1b", 0.2496, 0.5, 0.2509], ["O", "1b", 0.6975, 0.5, 0.2095], ["O", "1b", 0.803, 0.5, 0.7655], ["O", "2c", 0.1765, 0.3048, 0.9648], ["O", "2c", 0.2764, 0.2024, 0.5018], ["O", "2c", 0.4742, 0.2237, 0.1977], ["O", "2c", 0.4746, 0.3037, 0.7915], ["O", "2c", 0.6778, 0.2961, 0.4971], ["O", "2c", 0.761, 0.211, 0.9716], ["O", "2c", 0.9721, 0.2017, 0.6655], ["O", "2c", 0.9744, 0.2785, 0.2698]], "relaxed_in": "r²SCAN", "starting_structure": "a calculated one from the Materials Project"}, "values": {"magnetic_order": "antiferromagnetic", "kind_of_order_is_decided_in_this_method": true, "net_moment_μB_per_formula_unit": 0.0, "site_moments_μB": {"Cu1": [0.51, -0.51], "Cu2": [0.58, -0.58]}, "with_spin_orbit": {"sizes_of_spin_moments_μB": {"Cu": 0.54}}, "without_it_on_the_same_k_points": {"sizes_of_spin_moments_μB": {"Cu": 0.54}}, "list_of_orders": [{"order": "the ground state's order (spins opposed in all of the Cu1–Cu1 pairs at 3.88 Å, all of the Cu2–Cu2 pairs at 3.89 Å, all of the Cu1–Cu2 pairs at 3.89 Å, all of the Cu2–Cu2 pairs at 3.90 Å and none of the Cu1–Cu1 pairs at 8.51 Å)", "energy_meV_per_magnetic_atom": -32}, {"order": "spins opposed in all of the Cu1–Cu1 pairs at 3.88 Å, all of the Cu2–Cu2 pairs at 3.89 Å, all of the Cu1–Cu2 pairs at 3.89 Å, all of the Cu2–Cu2 pairs at 3.90 Å and all of the Cu1–Cu1 pairs at 8.51 Å", "energy_meV_per_magnetic_atom": -31}, {"order": "spins opposed in all of the Cu1–Cu1 pairs at 3.88 Å, all of the Cu2–Cu2 pairs at 3.89 Å, all of the Cu1–Cu2 pairs at 3.89 Å, none of the Cu2–Cu2 pairs at 3.90 Å and all of the Cu1–Cu1 pairs at 8.51 Å (0.4 μB on Cu)", "energy_meV_per_magnetic_atom": -25}, {"order": "parallel spins (0.3 μB on only half of the Cu)", "energy_meV_per_magnetic_atom": 0}]}, "ground_state": {"method": "r²SCAN", "program": "dft", "energy_above_hull_meV_per_atom": 27}, "notes_on_the_results": {"notes": ["By their coarse meshes of k-points, the list's energies can be several meV off.", "Spins are opposed in all of the Cu1–Cu1 pairs at 3.90 Å and in all of the Cu1–Cu2 pairs at 3.91 Å. The spins form alternating (110) layers, 2.8 Å apart. The pairs that O bridges at over 140° are Cu–O–Cu at 3.91 Å (157 to 171°), all opposed.", "This is the lowest state found from 34 collinear starts. The list's distances and energies, per Cu, are from rougher runs with fewer k-points, on the structure relaxed from parallel spins. With the two compared states relaxed and with the full k-points, this state lies 40 meV per Cu below parallel spins. The list leaves out further states, from −24 up.", "The ground state's Fermi level lies about 0.2 eV below a gap of about 0.5 eV, with 1 hole between them for every 40 atoms."]}}